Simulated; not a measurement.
{"step": "SiN* → N* + Si*", "face": "CsCl-type RuSi(110)", "about": "Part of a survey of atoms and small clusters of C, B, Si and P, some with N or O, which a precursor or co-reactant might leave in the thermal atomic layer deposition of RuSi on itself. The slab was cut from the crystal at rev-vdW-DF2's lattice (a = 2.931 Å), and is 6.3 Å thick, with its lowest 50% of atoms held and Ru and Si outermost. In rev-vdW-DF2 it had the lowest surface energy of 8 endings of 5 low-index faces that aren't polar, each in its smallest cell, at chemical potentials midway between those of the film's equilibria with its two neighbouring solids. In rev-vdW-DF2's tests of this slab with Cl, CO and an adatom, a finer k-mesh than the energies' moved an energy of adsorption by up to 0.03 eV (1.5%), a wider cell (where the site was the same) by 0.02 eV (1.1%), and more held layers by 0.04 eV (2.2%), where the percentages are of those energies' mean size. The film is taken to be this form of the crystal, though it may grow in another, or be amorphous.", "method": "Plane-wave PAW DFT in our DFT code. rev-vdW-DF2 made the structures and vibrations, from starts that learned potentials proposed, and r²SCAN+rVV10, optB88-vdW and RPBE are single points on those structures. optB88-vdW is close kin to rev-vdW-DF2, so their agreement shows little, and RPBE has no dispersion, so it binds large fragments too weakly. A star marks what is adsorbed. Each fragment is alone in its cell on a clean face, where a film that grows is crowded and rough. Energies are electronic, with no zero-point energy unless they say so. The slab is Ru32Si32, with its lowest 32 atoms held, in a cell of 0.97 nm² by 22.5 Å, with a dipole correction. Its k-mesh is 2×2 shifted for structures and 3×3 for energies, which are extrapolated from a Gaussian smearing of 0.2 eV. Each energy had a search for lower electronic states. rev-vdW-DF2's also tested for a magnet, and the other methods have spin only where it found one. Wavenumbers are with the slab held still, so by the reduced mass the stretch of a bond to one of its atoms is too low, by up to about half where that atom is much the lighter. Reactants and products are each at their lowest found, and apart, from runs that aren't among those timed here. Atoms count as bonded within 1.22 times the sum of their covalent radii plus 0.1 Å, and hollows of different stacking aren't told apart.", "search": "The learned potential PET-MAD began 18 scans and 40 guesses with the bonds half made, and refined the lowest, which it also tried at 24 other places. Another learned potential climbed from 32 copies of the lowest tops. DFT tried 1 of the lowest paths, and a lower one may exist. Moves between sites and conformers are taken to be faster than the step. One calculator jumped between all these structures, which is the likely cause of any warning on its trajectory's energy.", "known_errors": ["Against 15 barriers of small molecules on Ru, Rh, Ir and NiAl, derived from measurements (three are those of functionals that match molecular beams, one of them RPBE), the mean absolute error was 0.41 eV (46% of the mean size) in rev-vdW-DF2, 0.50 (55%) in r²SCAN+rVV10, 0.35 (39%) in optB88-vdW and 0.16 (18%) in RPBE. On average rev-vdW-DF2 put the 7 from the gas 0.56 eV (77%) too low, the 5 splittings on the surface 0.29 eV (31%) too low and the 3 recombinations 0.28 eV (22%) too high. In rev-vdW-DF2, 29 differences between them of over 0.2 eV (0.87 on average) were 58% off, and 86% had the right sign. So rev-vdW-DF2 missed our pass mark (0.2 eV and 25%, with differences under 50% off and 85% right in sign). RPBE met it. Trends between faces are barely tested. No measured case had a halogen, a precursor or a large ligand, or was on Mo or a silicide.", "No measured case had B, Si, P, a bare cluster or a C–C scission, and the error in an energy of formation grows with each atom.", "A random 162 steps were searched again on PET-MAD alone, about three times as hard and from another seed. In rev-vdW-DF2 its top was over 0.1 eV lower (about 14% of a typical barrier) in 24, and that much higher in 11. Only 10 of the lower ones were converged saddles that lead to the products, and those were at most 0.5 eV lower.", "As a test of the program alone, VASP made r²SCAN+rVV10 single points on the same structures for 1099 steps of smaller fragments without spin. Its barriers differed from our DFT code's by a mean 0.004 eV (0.6% of their mean size), and by at most 0.03."], "outcome": "The top is a saddle that was converged on DFT's forces, with a negative curvature along its mode. DFT relaxations from its two sides gave the structures before and after it. Those could stop at 0.05 eV/Å, so either may be a shelf and no true minimum.", "top_above_the_reactants_eV": {"rev-vdW-DF2": 1.21, "r²SCAN+rVV10": 1.29, "optB88-vdW": 1.2, "RPBE": 1.16, "range": "0.13 eV, 11% of their mean size (0.09 eV without RPBE)"}, "reaction_energy_eV": {"rev-vdW-DF2": 0.66, "r²SCAN+rVV10": 0.7, "optB88-vdW": 0.71, "RPBE": 0.69, "range": "0.05 eV, 7% of their mean size (0.05 eV without RPBE)", "signs": "agree"}, "rates": {"about": "By transition-state theory, at kT/h over the highest in free energy of the top and the two sides, with no tunnelling, diffusion or count of equivalent paths. Where two fragments meet, a constant is per site, and is to be multiplied by both coverages. The adsorbate's atoms vibrate harmonically on a rigid slab, with imaginary modes and those under 50 cm⁻¹ raised to that, which understates the entropy of what is loosely bound.", "°C": [200, 300, 400], "forward": {"rev-vdW-DF2_zero_point_change_to_the_top_eV": -0.04, "rev-vdW-DF2_prefactor_over_the_top_at_300_°C_per_s": "4.0e+12", "log10_rate_constant_per_s": {"rev-vdW-DF2": [0.1, 2.3, 3.9], "r²SCAN+rVV10": [-0.8, 1.6, 3.2], "optB88-vdW": [0.2, 2.4, 3.9], "RPBE": [0.5, 2.7, 4.2], "range": [1.3, 1.1, 1.0], "range_without_RPBE": [1.0, 0.8, 0.7]}}, "backward": {"rev-vdW-DF2_zero_point_change_to_the_top_eV": -0.03, "rev-vdW-DF2_prefactor_over_the_top_at_300_°C_per_s": "4.5e+12", "log10_rate_constant_per_s": {"rev-vdW-DF2": [7.2, 8.2, 8.9], "r²SCAN+rVV10": [6.6, 7.7, 8.5], "optB88-vdW": [7.8, 8.7, 9.3], "RPBE": [7.9, 8.7, 9.3], "range": [1.3, 1.0, 0.8], "range_without_RPBE": [1.2, 1.0, 0.8]}}}, "in_rev-vdW-DF2": {"apart": {"SiN*": "N to 2 Ru and 1 Si; Si to 2 Ru and 1 Si", "N*": "N to 2 Ru and 1 Si", "Si*": "Si to 2 Ru and 2 Si"}, "along_the_path": {"before": {"eV_against_the_top_on_the_structures_mesh": -0.63, "parting_N1–Si2_Å": 1.81, "bonded": "N to 1 Ru and 2 Si; Si to 2 Ru and 1 Si"}, "top": {"eV_against_the_top_on_the_structures_mesh": 0.0, "parting_N1–Si2_Å": 2.8, "bonded": "N to 2 Ru and 2 Si; Si to 2 Ru and 1 Si"}, "after": {"eV_against_the_top_on_the_structures_mesh": -0.2, "parting_N1–Si2_Å": 3.31, "bonded": "N to 3 Ru and 2 Si; Si to 2 Ru and 1 Si"}}, "at_the_top": {"bonds_to_the_slab_Å": {"N1–Si(s)": [1.77, 1.79], "N1–Ru(s)": [2.36, 2.42], "Si2–Ru(s)": [2.35, 2.42], "Si2–Si(s)": [2.69]}, "bader_charge_e": -1.31, "bader_charges_e": {"N1": -1.83, "Si2": 0.52}, "work_function_eV": {"clean": 5.14, "with_it": 5.09}, "d_band_centre_of_the_bonded_atoms_when_clean_eV": -1.33, "largest_move_of_a_slab_atom_Å": 0.22, "wavenumbers_cm-1": "39 198 225 303 359 624", "structure_Å": "N1 0.00 0.00 0.91; Si2 -1.02 2.46 1.79; Si(s) 1.00 1.21 0.08; Si(s) -0.89 -1.34 0.13; Ru(s) -1.78 1.16 -0.10; Ru(s) 1.72 -1.32 -0.16; Si(s) -2.65 3.53 -0.05; Ru(s) 0.02 3.48 -0.05"}}, "doubts": ["Some of these results are doubtful; see the notes after them."], "notes_on_the_results": {"doubts": ["On a rigid slab the saddle has no imaginary mode, so its lowest one is left out of the rates."]}, "run_times": ["a search for a fragment's poses with the learned potential PET-MAD (66 atoms): 136 s on 16 vCPUs (Intel Xeon).", "a search for a step's saddles with the learned potential PET-MAD (66 atoms): 213 s on 16 vCPUs (AMD EPYC).", "rev-vdW-DF2 search for a saddle and its ends in our DFT code, with the learned potential PET-MAD choosing the steps (66 atoms): 274 s on 16 vCPUs (AMD EPYC).", "rev-vdW-DF2 relaxation of a slab in our DFT code (64 atoms): 22 s on 16 vCPUs (AMD EPYC).", "rev-vdW-DF2 single point on a slab in our DFT code, with a search for lower electronic states, 3 runs (64 to 66 atoms): 13 to 198 s each on 16 vCPUs (AMD EPYC).", "r²SCAN+rVV10 single point on a slab in our DFT code, with a search for lower electronic states, 2 runs (64 to 66 atoms): 57 to 237 s each on 16 vCPUs (AMD EPYC, Intel Xeon).", "optB88-vdW single point on a slab in our DFT code, with a search for lower electronic states, 2 runs (64 to 66 atoms): 25 to 71 s each on 16 vCPUs (AMD EPYC, Intel Xeon).", "RPBE single point on a slab in our DFT code, with a search for lower electronic states, 2 runs (64 to 66 atoms): 15 to 21 s each on 16 vCPUs (AMD EPYC).", "searches for saddles and their ends with a learned potential, and not DFT (66 atoms): 5 s on one shared H100.", "rev-vdW-DF2 force constants of an adsorbate by finite differences in our DFT code (66 atoms): 92 s on 16 vCPUs (AMD EPYC)."]}